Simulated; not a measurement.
{"formula": "Cs2P2S6", "space_group": "Immm", "property": "spin–orbit splittings at the band edges", "method": {"name": "r²SCAN with spin–orbit coupling", "program": "dft", "known_error": "In our tests on 11 semiconductors with no atom heavier than tellurium, r²SCAN's split-off energies were typically 5% under the measured ones (in Carrier and Wei, arXiv:cond-mat/0403409), while its gaps are usually too narrow, and its spin splittings have had only one test against measurement (Sakano et al., arXiv:1205.3005)."}, "notes": ["The bands, and so the gap, were made self-consistent with spin–orbit coupling, with no atom moved.", "The crystal has an inversion, which with time reversal keeps every level twofold, so no band's spins are split.", "Coordinates of k are in the reciprocal axes of the conventional cell.", "The remaining notes are on the crystal's structure and ground state.", "The gap in r²SCAN+rVV10 is typically 20 to 30% too narrow, by our tests."], "values": {"r²SCAN_gap_without_the_coupling_eV": 2.16, "r²SCAN_gap_with_the_coupling_eV": 2.16, "valence_top_at": "near k = (0, 0, 0.33)", "conduction_bottom_at": "zone-boundary point k = (0, 0.5, 0.5)", "valence_spin_splitting_meV": 0, "valence_spin_splitting_coefficient_α_eV_Å": 0, "conduction_spin_splitting_meV": 0, "conduction_spin_splitting_coefficient_α_eV_Å": 0}, "structure": {"cell": {"a": 7.136, "b": 8.711, "c": 9.458}, "sites": [["Cs", "4g", 0, 0.2655, 0], ["P", "4i", 0, 0, 0.3429], ["S", "4h", 0, 0.1791, 0.5], ["S", "8m", 0.2377, 0, 0.2361]], "relaxed_in": "r²SCAN+rVV10", "starting_structure": "a calculated one from the Materials Project"}, "ground_state": {"method": "r²SCAN+rVV10", "program": "dft", "energy_above_hull_meV_per_atom": 0, "magnetic_order": "none"}, "notes_on_the_results": {"notes": ["Without the coupling, neither edge is a threefold level that lies clear of the other bands, so no split-off energy is given."]}, "run_times": {"this_property": ["r²SCAN single point, 2 runs (10 atoms): 6 s (32 k-points) and 6 s (144 k-points) on 4 vCPUs (AMD EPYC).", "r²SCAN single point with band energies, 2 runs (10 atoms, 32 k-points): 7 s (bands at 17 k-points) and 10 s (bands at 54 k-points) on 4 vCPUs (AMD EPYC).", "r²SCAN+SOC single point with band energies (10 atoms, 32 k-points, with a search for the band edges over many further k-points): 5 s on 16 vCPUs (AMD EPYC).", "Together these used 3.3 vCPU-minutes."]}}